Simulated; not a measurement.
{"material": "amorphous Fe₆₉Si₁₇B₁₄", "nominal_atomic_percent": {"B": 14.0, "Fe": 69.0, "Si": 17.0}, "how_its_cells_were_made": "The learned potential PET-OMat-S 1.0 cooled 4 melts of about 100 atoms (starting temperature 2300 to 2500 K) at 63 to 68 K/ps, with its pressure corrected to DFT's, to 45% of their starting temperature, and then to 300 K in a few ps. VASP, in r²SCAN at one k-point, with collinear spin from a ferromagnetic start, then relaxed each glass's atoms and volume at 0 K. So fast a quench leaves more disorder than a real glass has, and the composition may really crystallise or unmix.", "cell": "Number 4 of 4. One cell's values scatter about the glass's.", "atoms_in_the_cell": {"B": 14, "Fe": 69, "Si": 17}, "structure": {"method": "A learned potential's quench, relaxed in r²SCAN by VASP.", "cubic_cell_side_angstrom": 10.278, "positions_angstrom": {"B": [[0.46, 0.98, 1.54], [3.96, 1.25, 2.49], [2.86, 0.45, 8.93], [4.56, 2.95, 0.02], [0.3, 2.27, 4.53], [2.43, 3.98, 3.63], [3.39, 5.61, 8.72], [9.75, 8.57, 3.76], [7.39, 2.37, 3.14], [4.21, 7.99, 0.4], [5.7, 0.16, 10.17], [5.48, 6.75, 0.93], [7.86, 3.33, 6.09], [6.65, 10.08, 1.38]], "Fe": [[0.58, 0.63, 9.42], [0.01, 0.34, 3.64], [4.02, 0.28, 6.83], [3.16, 1.39, 0.49], [5.06, 6.77, 9.17], [8.64, 2.08, 7.9], [5.74, 1.87, 1.34], [4.0, 2.19, 4.25], [8.35, 0.79, 2.02], [8.13, 4.29, 3.97], [2.92, 8.46, 6.0], [4.06, 6.14, 6.69], [7.16, 5.77, 9.81], [4.09, 4.63, 4.68], [3.59, 3.5, 1.91], [5.93, 8.45, 5.38], [8.08, 9.66, 4.69], [3.38, 5.94, 0.54], [1.77, 2.19, 2.9], [6.52, 8.43, 0.2], [8.19, 8.69, 2.22], [0.42, 3.31, 8.43], [8.5, 7.97, 6.44], [1.98, 3.03, 5.49], [4.13, 9.78, 4.13], [7.48, 0.81, 9.7], [1.61, 8.38, 4.01], [1.13, 2.67, 0.42], [5.85, 8.22, 2.84], [1.19, 5.66, 9.3], [7.81, 4.35, 7.88], [2.89, 3.79, 9.64], [6.61, 6.59, 7.29], [9.15, 9.89, 7.8], [2.27, 4.57, 7.36], [6.25, 0.54, 3.32], [1.72, 9.67, 7.65], [8.51, 1.78, 4.83], [0.3, 9.11, 1.67], [9.24, 4.42, 9.93], [4.33, 9.41, 9.24], [4.67, 5.91, 2.62], [2.04, 0.52, 5.11], [6.2, 2.8, 4.91], [5.46, 4.6, 0.72], [7.58, 3.48, 1.4], [5.03, 4.33, 8.52], [0.2, 1.28, 6.47], [9.65, 2.65, 2.55], [0.26, 8.2, 9.05], [9.93, 3.83, 6.09], [6.14, 5.99, 4.58], [0.4, 4.35, 3.82], [1.19, 4.74, 1.43], [6.38, 2.25, 7.24], [10.1, 6.82, 2.74], [2.29, 6.01, 3.02], [1.22, 7.08, 6.97], [9.52, 6.01, 7.91], [3.2, 8.04, 2.22], [7.17, 6.13, 2.09], [10.14, 6.6, 5.08], [6.58, 9.72, 7.95], [2.26, 9.34, 0.17], [4.55, 9.83, 1.47], [4.74, 1.6, 8.85], [9.23, 6.89, 0.41], [2.73, 7.55, 8.78], [2.23, 1.97, 7.77]], "Si": [[8.92, 9.43, 0.07], [8.04, 7.8, 8.75], [8.22, 5.59, 5.91], [3.99, 7.24, 4.37], [5.87, 3.97, 2.98], [9.19, 2.13, 0.15], [4.13, 2.85, 6.63], [4.76, 8.24, 7.37], [2.25, 10.21, 2.51], [7.98, 7.29, 4.1], [9.22, 4.93, 1.92], [6.12, 0.52, 5.65], [1.35, 7.15, 0.85], [6.8, 3.09, 9.53], [5.92, 4.54, 6.4], [1.93, 5.54, 5.3], [0.22, 9.13, 5.82]]}}, "density": {"method": "The volume that VASP's r²SCAN gave after the learned potential's quench.", "known_error": "Against 31 measured amorphous metals it was 3% high on average, and its root-mean-square error in a change was 9%.", "g_per_cm3": 6.85}}